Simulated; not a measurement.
{"formula": "Sr2Pd3Sb", "space_group": "R-3m", "property": "optical response and colour of a metal", "method": {"name": "r²SCAN", "program": "dft", "known_error": "In our tests on 21 metals, its reflectance near 633 nm missed the measured one by 4 percentage points in the median, but by 19 to 28 in copper, TiN and AuAl₂, and in an earlier test by 38 in VN."}, "notes": ["The spectrum is that of independent particles, without local fields or spin–orbit coupling. The free electrons' damping isn't calculated, but taken as 0.1 eV. The transitions between bands are smeared by 0.1 eV, and their lifetimes, which would smooth peaks and dips, are left out.", "A reflectance is a flat surface's at normal incidence, and the colour is that of its mirror reflection in daylight. They and ε are means over polarisations. The film is free-standing and has that mean ε, and the sunlight is AM1.5G. The sphere is far smaller than the wavelength, and a value for a range is a mean over photon energy.", "The lowest plasmon is taken as the first energy at which ε₁ rises through zero with an ε₂ under 2, or under 5 if that zero is sharp. The strongest peak of energy loss can lie far higher. Over 8 eV ε₁ often grazes zero, so the plasmon can be many eV wide, and another zero could have counted. Its energy hasn't been tested against measurement."], "values": {"unscreened_plasma_energy_of_free_electrons_eV": 4.2, "least_unscreened_plasma_energy_over_polarisations_eV": 3.58, "polarisation_of_plasmon_and_onset": "along c", "lowest_plasmon_eV": 10.64, "interband_onset_eV": null, "reflectance_percent": {"450 nm": 48, "550 nm": 54, "633 nm": 53, "650 nm": 52}, "permittivity_at_633_nm": {"ε1": -2.9, "ε2": 12}, "interband_ε2": {"0.5 eV": 52, "0.75 eV": 46, "1 eV": 41, "1.25 eV": 20, "1.5 eV": 13, "2 eV": 12, "3 eV": 6.4, "5 eV": 5.5}, "plasmonic_quality_−ε1/ε2_at_633_nm": 0.24, "colour_CIELAB": {"L*": 78, "a*": -3, "b*": 6, "C*": 6}, "sunlight_absorbed_by_an_opaque_piece_percent": 41, "daylight_through_a_10_nm_film_percent": 38, "width_of_hyperbolic_range_eV": 0.0, "absorption_of_a_small_sphere_in_water_um2_per_um3": {"400 to 700 nm": 28, "700 to 1350 nm": 7.8}, "mean_interband_ε2_from_800_to_2500_nm": 33}, "structure": {"cell": {"a": 5.828, "c": 13.408}, "sites": [["Sr", "6c", 0, 0, 0.3757], ["Pd", "9d", 0.5, 0, 0.5], ["Sb", "3a", 0, 0, 0]], "relaxed_in": "r²SCAN", "starting_structure": "a calculated one from the Alexandria database"}, "ground_state": {"method": "r²SCAN", "program": "dft", "energy_above_hull_meV_per_atom": 74, "magnetic_order": "none"}, "notes_on_the_results": {"notes": ["The free electrons' plasma energy is 4.20 eV (3.6 across c and 5.2 along c). The plasmon is given for light polarised along c, where the crystal conducts best. That polarisation's ε₁ first rises through zero at 4.56 eV, but with an ε₂ of 4.9 that is too damped to count as a plasmon. With such a loss a zero counts only if its width is under a fifth of its energy, and this one's width is 3.00 eV. The lowest zero that is sharp, or has little loss, is the plasmon at 10.64 eV.", "For light polarised along c, the ε₂ of the transitions between bands is already over 1 at 0.3 eV, the lowest energy that is looked at, so no onset is given. A clear window, in which it stays under 1 just above the plasmon, is looked for only where the plasmon lies under 5 eV.", "At 633 nm, by axis, ε is 2.4 + 13i across c and −14 + 11i along c. Depending on the polarisation, it reflects 43% across c and 74% along c, a contrast of 31 points.", "The absorption of a small sphere of it in water has no strong, clear peak between 0.5 and 5 eV, but rises to 62 μm² per μm³ by 5 eV. The sphere's plasmon needs ε₁ near −3.5 and a small ε₂.", "From 3.50 eV to 4.55 eV, ε₁ is negative for one polarisation and positive for another, and that is the widest of several such stretches. But to count as hyperbolic it has to be larger in size than ε₂ in both, and no such range is 0.05 eV wide. Within that stretch it comes nearest at 3.76 eV, where ε is 1.3 + 5.9i across c and −1.3 + 6.1i along c."]}, "run_times": {"this_property": ["r²SCAN single point with independent-particle optics (6 atoms, 8×8×8 k-mesh, 109 bands, k·p interpolation between the k-points): 66 s on 4 vCPUs (AMD EPYC)."]}}